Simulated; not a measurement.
{"formula": "BiCuTeO6", "space_group": "P2/c", "property": "magnetic ground state among collinear orders", "method": {"name": "r²SCAN", "program": "dft", "known_error": "On insulators without a U in our tests, it told rightly whether a magnet has a net moment or is an antiferromagnet in 124 of 135, missed measured ordered moments by 0.4 μB on average, and gave an order to 9 of 22 that really have none. Its competing phases and elements may have used any of our builds. Put on one zero, their energies agreed within 0.13 meV per atom in nine of ten, but about one magnetic run in fifty ended in another state."}, "notes": ["The moments are spins alone, and a site's is that within a sphere whose radius is about 0.4 of its atom's shortest bond.", "A label such as O1 counts that element's sites, in the structure's order.", "The values with spin–orbit coupling rest on a further run, with no atom moved and the spins started along c. All the others leave it out.", "r²SCAN binds monovalent Cu in oxides too weakly against divalent Cu and the metal, by about 0.1 eV for each Cu atom in our test against measurement. So it makes Cu₂O unstable against CuO and Cu, though the real one is stable."], "caution": "Some of these results are doubtful; see the notes after them.", "values": {"magnetic_order": "antiferromagnetic", "kind_of_order_is_decided_in_this_method": true, "net_moment_μB_per_formula_unit": 0.0, "site_moments_μB": {"Cu": [0.61, -0.61], "O1": [0.1, -0.1], "O4": [0.05, -0.05], "O3": [0.08, -0.08]}, "with_spin_orbit": {"sizes_of_spin_moments_μB": {"Cu": 0.61}}, "without_it_on_the_same_k_points": {"sizes_of_spin_moments_μB": {"Cu": 0.61}}}, "structure": {"cell": {"a": 5.671, "b": 9.587, "c": 10.22, "beta": 115.92}, "sites": [["Bi", "2e", 0, 0.1407, 0.25], ["Bi", "2f", 0.5, 0.6634, 0.25], ["Cu", "4g", 0.2638, 0.3102, 0.0416], ["Te", "2e", 0, 0.4631, 0.25], ["Te", "2f", 0.5, 0.9921, 0.25], ["O", "4g", 0.2069, 0.4671, 0.1424], ["O", "4g", 0.2177, 0.3139, 0.374], ["O", "4g", 0.2408, 0.3954, 0.8731], ["O", "4g", 0.2483, 0.1444, 0.1354], ["O", "4g", 0.2838, 0.1473, 0.6247], ["O", "4g", 0.2993, 0.0033, 0.3629]], "relaxed_in": "r²SCAN", "starting_structure": "a guess, made by putting other elements into a known structure and scaling its cell"}, "ground_state": {"method": "r²SCAN", "program": "dft", "energy_above_hull_meV_per_atom": 175}, "notes_on_the_results": {"notes": ["By their coarse meshes of k-points, the list's energies can be several meV off.", "The runs in the list of orders had another structure, spin state or filling of the orbitals than the ground state, so their energies don't measure the coupling of its spins.", "The crystal's relaxation began in space group P-31c with 18 atoms in the primitive cell, and didn't keep that symmetry.", "Spins are opposed in all of the Cu–Cu pairs at 3.92 Å and in none at 4.55 Å. The spins form (100) layers 2.4 to 2.7 Å apart, two up and two down.", "This is the lowest state found from 24 collinear starts. The list's distances and energies, per Cu, are from rougher runs with fewer k-points, on one structure from earlier in the search, far from the final one. With the two compared states relaxed and with the full k-points, this state lies 10.1 meV per Cu below parallel spins. The list leaves out further states, from +2.1 up.", "Parallel spins gain 422 meV per Cu on leaving the crystal's symmetry, under which the electrons share a degenerate level's orbitals equally. That comes from filling some of those orbitals rather than others, together with the distortion, and mostly from the filling if the atoms hardly move. The comparison of the orders allows for it.", "The ground state's band edges weren't searched for again with spin–orbit coupling, so its gap with that may be too wide.", "Without a U, the gap in r²SCAN of a compound with moments on an open d shell can be several times too narrow."]}}